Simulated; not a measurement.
{"formula": "GaGeMoO6", "space_group": "P4_2nm", "property": "relaxed structure and formation energy", "method": {"name": "r²SCAN+U (U = 2.7 eV on Mo)", "program": "dft", "known_error": "On oxides and halides with a U in our tests, it missed measured formation enthalpies by 0.03 eV per atom and volumes by 1% on average. Its competing phases and elements may have used any of our builds. Put on one zero, their energies agreed within 0.13 meV per atom in nine of ten, but about one magnetic run in fifty ended in another state."}, "notes": ["A learned potential took the relaxation's first steps, and DFT finished it. No distortion of lower symmetry was looked for, except any that an order of spins or orbitals brings, so the crystal may be unstable against one.", "The hull is built from a list of measured and predicted phases of these elements, in the same method. Most of those were relaxed by a learned potential and then loosely by DFT, which in a few left the potential's cell as it was.", "The energies of the metals with a U, and of O₂, F₂ and Cl₂, each have a shift that is fitted to measured formation enthalpies.", "A label such as O1 counts that element's sites, in the structure's order.", "Our list of phases has no other structure of this formula, so none was compared.", "The gap in r²SCAN+U may be too narrow, but a U on Mo or W can also open a gap in a crystal that is really a metal.", "r²SCAN+U can choose the wrong magnetic order, or give one to a crystal that really has none.", "A U can give moments to a compound with one d electron that really has none, as it does the metal SrVO₃, and VO₂, whose ions really pair."], "caution": "Some of these results are doubtful; see the notes after them.", "structure": {"cell": {"a": 4.493, "c": 9.019}, "sites": [["Ga", "2a", 0, 0, 0], ["Ge", "2a", 0, 0, 0.3344], ["Mo", "2a", 0, 0, 0.6669], ["O", "4c", 0.1924, 0.1924, 0.4959], ["O", "4c", 0.1955, 0.1955, 0.1739], ["O", "4c", 0.203, 0.203, 0.8348]], "relaxed_in": "r²SCAN+U (U = 2.7 eV on Mo)", "before_relaxation": {"source": "a calculated one from the Alexandria database", "space_group": "P4_2nm", "cell": {"a": 4.568, "c": 9.144}, "sites": [["Ga", "2a", 0, 0, 0], ["Ge", "2a", 0, 0, 0.334], ["Mo", "2a", 0, 0, 0.667], ["O", "4c", 0.1921, 0.1921, 0.4955], ["O", "4c", 0.1941, 0.1941, 0.1731], ["O", "4c", 0.2023, 0.2023, 0.8345]]}}, "values": {"formation_energy_eV_per_atom": -2.002, "energy_above_hull_meV_per_atom": 6, "band_gap_eV": 2.09, "gap_is_direct": false, "least_direct_gap_eV": 2.14, "density_g_per_cm3": 6.1, "volume_Å3_per_atom": 10.12, "magnetic_order": "antiferromagnetic", "kind_of_order_is_decided_in_this_method": true, "net_moment_μB_per_formula_unit": 0.0, "dimensions_of_bonding": 3, "is_polar": true, "nearest_neighbours_Å": {"Ge–O": 1.89, "Mo–O": 1.94, "Ga–O": 1.96}, "neighbours": {"Ga": "6 O (2 at 1.96, 2 at 1.97 and 2 at 2.00 Å) [GaO₆ octahedron, angles 77 to 101°]", "Ge": "6 O (2 at 1.89, 2 at 1.90 and 2 at 1.91 Å) [GeO₆ octahedron, angles 80 to 99°]", "Mo": "6 O (2 at 1.94, 2 at 1.97 and 2 at 1.99 Å) [MoO₆ octahedron, angles 77 to 101°]", "O1": "1 Ge at 1.90 Å, 1 Ga at 1.96 Å and 1 Mo at 1.97 Å", "O2": "1 Ge at 1.91 Å, 1 Mo at 1.94 Å and 1 Ga at 2.00 Å", "O3": "1 Ge at 1.89 Å, 1 Ga at 1.97 Å and 1 Mo at 1.99 Å"}, "shortest_distances_of_other_pairs_Å": {"Ge–Mo": 3.0, "Ga–Mo": 3.0, "Ga–Ge": 3.02}, "lowest_mixture_of_other_formulas": [{"formula": "GeO2", "space_group": "P4_2/mnm", "share_of_atoms": 0.333, "formation_energy_eV_per_atom": -1.917, "structure_is_from": "the Materials Project"}, {"formula": "Ga2O3", "space_group": "C2/m", "share_of_atoms": 0.278, "formation_energy_eV_per_atom": -2.176, "structure_is_from": "the Materials Project"}, {"formula": "Mo9O26", "space_group": "P2/c", "share_of_atoms": 0.243, "formation_energy_eV_per_atom": -1.916, "structure_is_from": "the Materials Project"}, {"formula": "MoO2", "space_group": "P4_2/mnm", "share_of_atoms": 0.146, "formation_energy_eV_per_atom": -2.052, "structure_is_from": "the Materials Project"}], "energy_above_that_mixture_meV_per_atom": 6}, "notes_on_the_results": {"notes": ["Through its 6 O, Ga shares edges with 1 Ge and 1 Mo, and corners with 4 Ge and 4 Mo. Through its 6 O, Ge shares edges with 1 Ga and 1 Mo, and corners with 4 Ga and 4 Mo. Through its 6 O, Mo shares edges with 1 Ga and 1 Ge, and corners with 4 Ga and 4 Ge.", "The formation energy is relative to α-Ga, diamond Ge, Mo's fitted energy and O₂'s fitted energy.", "Occupations of the d shells' natural orbitals, out of 1 for each spin, with U = 2.7 eV on Mo: Mo, majority 0.97, 0.40, 0.38, 0.34 × 2 and minority 0.38, 0.37, 0.29, 0.28, 0.13.", "The electrons with a U may settle in several states, and this is the lowest that a search found in this cell.", "The band gap is indirect, from a point near k = (0.27, 0.27, 0) to a point near k = (0.36, 0.36, 0.03). The least direct gap lies at a point near k = (0.31, 0.31, 0). Here k is in the reciprocal axes of the conventional cell."]}, "run_times": {"relaxation_and_ground_state": ["The learned potential PET-MAD, first guess at the structure, which DFT may not use (18 atoms): 14 s on 4 vCPUs (AMD EPYC).", "r²SCAN+U single point, 11 runs: from 10 s (18 atoms, 75 k-points, light settings) to 64 s (18 atoms, 196 k-points, spin-polarised) on 4 vCPUs (AMD EPYC), summing to 4.7 min.", "r²SCAN+U single point, 4 runs (spin-polarised): from 15 s (36 atoms, 32 k-points, light settings) to 21 s (18 atoms, 196 k-points) on 16 vCPUs (AMD EPYC), summing to 67 s.", "r²SCAN+U search for the lowest filling of the orbitals, 2 runs (18 atoms, spin-polarised, light settings): 16 s (16 k-points) and 1.9 min (18 k-points) on 4 vCPUs (AMD EPYC).", "r²SCAN+U relaxation (18 atoms, 75 k-points, spin-polarised, 6 steps): 15 s on 16 vCPUs (AMD EPYC).", "r²SCAN+U single point with band energies, 3 runs (18 atoms, 196 k-points, spin-polarised): from 24 s (bands at 36 k-points) to 32 s (bands at 90 k-points) on 16 vCPUs (AMD EPYC), summing to 82 s.", "Together these used 72 vCPU-minutes."]}}